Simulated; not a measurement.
{"formula": "Cu3SnF8", "space_group": "C222", "property": "plasma frequency and Fermi velocity", "method": {"name": "r²SCAN+U (U = 3 eV on Cu)", "program": "The DFT code and BoltzTraP2 26.3.1", "known_error": "In our tests on 28 metals, its plasma frequencies missed the measured ones by 13% in the median and were mostly too high, most of all in the magnets Fe and FeSn, at 1.7 and 2.6 times the measured."}, "notes": ["BoltzTraP2 interpolated the bands from 1385 irreducible k-points. The sums over the Fermi surface are at 300 K, without spin–orbit coupling. The plasma frequency is Drude's, unscreened. All electrons are taken to have one mean free path λ, which isn't calculated. Correlations that make electrons heavier are left out.", "These figures depend on the U, and this method can leave a real Mott insulator metallic.", "These are the figures of the magnetic order that is given, and can change much with that order.", "The remaining notes are on the crystal's structure and ground state.", "r²SCAN+U can choose the wrong magnetic order, or give one to a crystal that really has none."], "caution": "Some of these results are doubtful; see the notes after them.", "structure": {"cell": {"a": 5.45, "b": 10.132, "c": 6.373}, "sites": [["Cu", "2a", 0, 0, 0], ["Cu", "4k", 0.25, 0.25, 0.7751], ["Sn", "2d", 0, 0, 0.5], ["F", "4g", 0, 0.1855, 0], ["F", "4h", 0, 0.1962, 0.5], ["F", "8l", 0.2561, 0.4882, 0.7288]], "relaxed_in": "r²SCAN+U (U = 3 eV on Cu)", "starting_structure": "a calculated one from the Alexandria database"}, "values": {"plasma_frequency_eV": 0.49, "rms_fermi_velocity_1e5_m_per_s": 0.66, "resistivity_times_mean_free_path_1e-16_ohm_m2": 163, "lowest_plasma_frequency_eV": 0.13, "highest_plasma_frequency_eV": 0.68, "resistivity_times_mean_free_path_along_best_axis_1e-16_ohm_m2": 93.9, "resistivity_times_mean_free_path_along_worst_axis_1e-16_ohm_m2": null, "spin_polarisation_of_current_percent": -100}, "ground_state": {"method": "r²SCAN+U", "program": "dft", "energy_above_hull_meV_per_atom": 142, "magnetic_order": "ferromagnetic"}, "notes_on_the_results": {"notes": ["The plasma frequency is 0.68 eV along c, 0.50 along a and 0.13 along b, with a root mean square of 0.49.", "The resistivity times λ is 93.9 × 10⁻¹⁶ Ω m² along c, 145 along a and 1200 along b, with a harmonic mean of 163. A product of over 999 isn't given as a value, since it is only rough, and the k-mesh's noise can make it far too low.", "The mean plasma frequency is 0.00 eV for the majority spin and 0.49 eV for the minority spin, which add in squares. In these sums the two spins have 0.00 and 0.31 states per eV and atom. With one relaxation time, the current's spin polarisation is 100%, in favour of the minority spin.", "A plasma frequency under 0.2 eV may be mostly the k-mesh's noise.", "The remaining notes are on the crystal's structure and ground state.", "The lowest calculated mixture of competing phases rests on the fitted energy of Cu, with which that metal's compounds are usually off by 0.1 eV for each of its atoms, and seldom by over 0.3. Alloys and other metal-rich compounds of Cu are left out in r²SCAN+U, and one of them might lower the mixture.", "The ground state's Fermi level lies about 0.1 eV below a gap of about 0.7 eV, with 1 hole between them for every 12 atoms.", "The crystal comes out as a metal with its U, which suits insulators: a U favours moments, and an order of charges or orbitals that would open a gap can be missed."]}, "run_times": {"this_property": ["r²SCAN+U single point with band energies, 8 runs (12 atoms, 1,024 k-points, spin-polarised): from 46 s (bands at 90 k-points) to 1.8 min (bands at 692 k-points) on 16 vCPUs (AMD EPYC), summing to 10 min.", "BoltzTraP2, band interpolation and Boltzmann transport, 4 runs (12 atoms, 4 bands): from 2 s (90 irreducible k-points) to 9 s (1,385 irreducible k-points) on 4 vCPUs (Intel Xeon), summing to 17 s.", "Together these used 2.8 vCPU-hours."]}}